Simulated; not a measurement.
{"formula": "Yb5Pb3", "space_group": "P6_3/mcm", "property": "optical response and colour of a metal", "method": {"name": "r²SCAN", "program": "dft", "known_error": "In our tests on 21 metals, its reflectance near 633 nm missed the measured one by 4 percentage points in the median, but by 19 to 28 in copper, TiN and AuAl₂, and in an earlier test by 38 in VN."}, "notes": ["The spectrum is that of independent particles, without local fields or spin–orbit coupling. The free electrons' damping isn't calculated, but taken as 0.1 eV. The transitions between bands are smeared by 0.1 eV, and their lifetimes, which would smooth peaks and dips, are left out.", "A reflectance is a flat surface's at normal incidence, and the colour is that of its mirror reflection in daylight. They and ε are means over polarisations. The film is free-standing and has that mean ε, and the sunlight is AM1.5G. The sphere is far smaller than the wavelength, and a value for a range is a mean over photon energy.", "These are the figures of the magnetic order that is given, and can change much with that order. The plasma energy and colour can be far off if the moments are false. Correlation, which makes the electrons of a narrow f band heavier, is left out, so the real plasma energies are probably lower. r²SCAN misplaces the f levels of Yb, so the transitions from or to them are unreliable.", "The lowest plasmon is taken as the first energy at which ε₁ rises through zero with an ε₂ under 2, or under 5 if that zero is sharp. The strongest peak of energy loss can lie far higher. Over 8 eV ε₁ often grazes zero, so the plasmon can be many eV wide, and another zero could have counted. Its energy hasn't been tested against measurement.", "The remaining notes are on the crystal's structure and ground state.", "r²SCAN binds trivalent Yb too weakly, by about 0.6 eV for each Yb atom beyond its usual error, and divalent YbCl₂ by 0.4, in our tests against measurement. It also puts Yb's filled 4f levels too high, which narrows the gap of a compound of divalent Yb or closes it."], "caution": "The crystal's structure or ground state is in some doubt; see the notes after the results.", "structure": {"cell": {"a": 9.199, "c": 6.812}, "sites": [["Yb", "4d", "1/3", "2/3", 0], ["Yb", "6g", 0.2742, 0, 0.25], ["Pb", "6g", 0.6223, 0, 0.25]], "relaxed_in": "r²SCAN", "starting_structure": "a measured one from the Crystallography Open Database"}, "values": {"unscreened_plasma_energy_of_free_electrons_eV": 1.22, "least_unscreened_plasma_energy_over_polarisations_eV": 1.02, "polarisation_of_plasmon_and_onset": "along c", "lowest_plasmon_eV": 11.56, "interband_onset_eV": null, "reflectance_percent": {"450 nm": 47, "550 nm": 47, "633 nm": 45, "650 nm": 46}, "permittivity_at_633_nm": {"ε1": 6.0, "ε2": 16}, "interband_ε2": {"0.5 eV": 21, "0.75 eV": 15, "1 eV": 22, "1.25 eV": 20, "1.5 eV": 17, "2 eV": 16, "3 eV": 11, "5 eV": 7.2}, "colour_CIELAB": {"L*": 74, "a*": -1, "b*": 0, "C*": 1}, "sunlight_absorbed_by_an_opaque_piece_percent": 53, "daylight_through_a_10_nm_film_percent": 27, "width_of_hyperbolic_range_eV": 0.0, "absorption_of_a_small_sphere_in_water_um2_per_um3": {"400 to 700 nm": 17, "700 to 1350 nm": 5.2}, "mean_interband_ε2_from_800_to_2500_nm": 19}, "ground_state": {"method": "r²SCAN", "program": "dft", "energy_above_hull_meV_per_atom": 0, "magnetic_order": "ferromagnetic", "kind_of_order_is_decided_in_this_method": false}, "notes_on_the_results": {"notes": ["The free electrons' plasma energy is 1.22 eV (1.0 across c and 1.6 along c). The plasmon is given for light polarised along c, where the crystal conducts best. That polarisation's ε₁ first rises through zero at 0.51 eV, but with an ε₂ of 23 that is too damped to count as a plasmon. The lowest zero that is sharp, or has little loss, is the plasmon at 11.56 eV.", "Up to 8 eV, the mean ε₂ of the transitions between bands has a local peak of 23 at 1.1 eV. For light polarised along c, the ε₂ of the transitions between bands is already over 1 at 0.3 eV, the lowest energy that is looked at, so no onset is given. A clear window, in which it stays under 1 just above the plasmon, is looked for only where the plasmon lies under 5 eV.", "The absorption of a small sphere of it in water has no strong, clear peak between 0.5 and 5 eV, but rises to 68 μm² per μm³ by 5 eV. The sphere's plasmon needs ε₁ near −3.5 and a small ε₂.", "From 2.51 eV to 3.10 eV, ε₁ is negative for one polarisation and positive for another, and that is the widest of several such stretches. But to count as hyperbolic it has to be larger in size than ε₂ in both, and no such range is 0.05 eV wide. Within that stretch it comes nearest at 2.83 eV, where ε is −1.4 + 12i across c and 1.5 + 12i along c.", "The remaining notes are on the crystal's structure and ground state.", "Learned potentials relaxed some other structures of this formula and put them higher, and DFT didn't calculate them, so one may still be lower.", "The magnetic order is undecided, since the lowest states are too close to rank with confidence. DFT often gives a metal weak moments that the real one lacks, so this one's may not be real.", "Spin–orbit coupling takes the ground state's density of states at the Fermi level from 2.32 to 5.83 per eV per atom. So large a change may come from a sharp peak, and is then unreliable."]}, "run_times": {"this_property": ["r²SCAN single point with independent-particle optics, with its SCF unconverged (16 atoms, 288 k-points, 184 empty bands, spin-polarised): 9.7 min on 16 vCPUs (AMD EPYC).", "r²SCAN single point with independent-particle optics (16 atoms, 288 k-points, 184 empty bands, k·p interpolation between the k-points, spin-polarised): 58 min on 32 vCPUs (Intel Xeon).", "Together these used 34 vCPU-hours."]}}